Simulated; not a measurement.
{"formula": "Al4GeO8", "space_group": "C2/m", "property": "point defect", "of": {"defect": "Ge vacancy"}, "method": {"name": "r²SCAN supercell at one k-point, searched from several starting structures in PBEsol, corrected for its size, and set against HSE06's band edges", "program": "VASP 6.6.1, with our DFT code for the band edges and the permittivity, and pydefect 0.10.1 for the correction", "known_error": "This sort of defect wasn't checked systematically, but donors' levels deeper than 0.1 eV were 0.4 eV from measured ones on average, and anion vacancies' 0.6 eV, and localised holes were up to 0.8 eV too deep; formation energies were 0.5 eV off for Schottky and Frenkel pairs, nearly all in halides, and a like calculation of neutral oxygen vacancies was 0.8 eV off."}, "notes": ["Charges from +2 to −4 were calculated, in a supercell of 104 atoms whose images lie 10.8 Å apart. There, at one mean-value k-point, away from Γ, VASP relaxed 61 defect structures with PBEsol, and then, with r²SCAN, the best at each charge that the defect held. A relaxation stops, often at its first step in the second functional, once it is predicted to gain under 4 meV more in the first or 8 meV in the second, and that gain is counted. One that runs out of steps may have up to 50 meV left. The size correction (after Kumagai and Oba) uses a static permittivity of 7.5 to 9.0 by axis.", "The remaining notes are on the crystal's structure and ground state.", "The gap in r²SCAN is typically 20 to 30% too narrow, by our tests."], "caution": "Some of these results are doubtful; see the notes after them.", "values": {"host_band_gap_eV": 5.95, "stable_charges": [2, 1, -1, -2, -3, -4], "further_charges_may_be_stable": true, "transition_levels": [{"charges": "+2/+1", "above_valence_band_eV": 0.46, "below_conduction_band_eV": 5.49}, {"charges": "+1/-1", "above_valence_band_eV": 1.89, "below_conduction_band_eV": 4.06}, {"charges": "-1/-2", "above_valence_band_eV": 2.28, "below_conduction_band_eV": 3.67}, {"charges": "-2/-3", "above_valence_band_eV": null, "below_conduction_band_eV": null}, {"charges": "-3/-4", "above_valence_band_eV": 4.46, "below_conduction_band_eV": 1.48, "kind": "hole localised at the defect"}], "formation_energy_with_fermi_level_at_valence_band_top_eV": {"+2": 6.63, "+1": 7.09, "0": 9.07, "-1": 10.87, "-2": 13.15, "-3": 15.83, "-4": 20.29}, "formation_energy_with_fermi_level_in_mid_gap_eV": 6.91, "growth_for_these_energies": {"favours_the_defect": "most", "chemical_potentials_from_elements_at_0_K_eV": {"Ge": -3.35}, "in_equilibrium_with": ["the phases into which the crystal would decompose, in its place", "O₂ gas at 1000 K and 1 bar", "solid Al₂O₃ from the Materials Project", "solid Al₂GeO₅ (structure by analogy)"]}, "opposite_growth": {"chemical_potentials_from_elements_at_0_K_eV": {"Ge": 0.0}, "in_equilibrium_with": ["the phases into which the crystal would decompose, in its place", "elemental Ge"], "adds_to_formation_energy_eV": 3.35}, "unpaired_electrons": {"+2": 0, "+1": 1, "-1": 3, "-2": 2, "-3": 1, "-4": 0}, "capture_of_a_carrier": {"charge_before": -1, "captures": "electron", "zero_phonon_line_eV": 3.66, "relaxation_energy_eV": 0.64, "mean_phonon_energy_meV": 80, "huang_rhys_factor": 8.0, "classical_barrier_to_nonradiative_capture_eV": 3.59, "emission_peak_if_radiative_eV": 3.03, "emission_width_at_300_K_eV": 0.56}}, "structure": {"cell": {"a": 11.731, "b": 2.911, "c": 9.144, "beta": 124.61}, "sites": [["Al", "4i", 0.2396, 0, 0.6357], ["Al", "4i", 0.4622, 0, 0.2856], ["Ge", "2a", 0, 0, 0], ["O", "4i", 0.1072, 0, 0.69], ["O", "4i", 0.1651, 0, 0.2205], ["O", "4i", 0.3557, 0, 0.5403], ["O", "4i", 0.4386, 0, 0.0773]], "relaxed_in": "r²SCAN", "starting_structure": "a calculated one, made by putting other elements into a structure from the Materials Project or the Crystallography Open Database and relaxing it with the learned potential PET-OMat"}, "ground_state": {"method": "r²SCAN", "program": "our DFT code", "energy_above_hull_meV_per_atom": 16, "magnetic_order": "none"}, "notes_on_the_results": {"notes": ["Aligned by the mean electrostatic potential, HSE06's valence-band top lies 0.92 eV below r²SCAN's, and its conduction-band bottom 0.23 eV above r²SCAN's, whose gap is 4.79 eV with the supercell's settings. Unless it is said below, a deep level stays put while those edges move, so its depth changes by that edge's shift.", "The level (+1/−1) takes more than one electron at once, but there the charge 0 lies 0.10 eV higher, so near that a negative U isn't shown. The level (−2/−3) isn't settled, since if the localised hole comes out too deep, it comes out too near the valence band. The crossing (−2/−4) doesn't depend on that, and lies 3.57 eV above the valence-band top. At the level (−3/−4) the hole is localised on a single O (one with 2 Al neighbours). Its energy is taken from the orbital that it empties, in the distorted cell with that orbital filled, since r²SCAN would spread it out, and moves with the valence-band top from r²SCAN to HSE06.", "At a charge of −4, its 6 nearest O (at first 1.84 to 1.93 Å away) move by 0.1 to 0.3 Å outwards. At a charge of −2, with two unpaired electrons and 75% of the atoms' spin on two O, its 6 nearest O (at first 1.84 to 1.93 Å away) move by up to 0.3 Å outwards. At a charge of −1, with three unpaired electrons and 53% of the atoms' spin on two O, its 6 nearest O (at first 1.84 to 1.93 Å away) move about 0.15 Å outwards. At a charge of +1, with one unpaired electron and 63% of the atoms' spin on two O, one O atom nearby moves 2.7 Å, into the empty site, and then has 1 Al at 1.73 Å and 1 Ge at 1.85 Å, while one other O atom moves 2.1 Å towards the site, and two O have formed a bond of 1.30 Å. At a charge of +2, one O atom nearby moves 2.8 Å, into the empty site, and then has 1 Al at 1.75 Å and 1 Ge at 1.86 Å, while one other O atom moves 2.0 Å towards the site, and two O have formed a bond of 1.27 Å. At a charge of −3 the defect has the localised hole. 84% of its orbital is on one O. The O's 2 bonds to Al, of 1.72 Å, lengthen by 0.11 Å.", "These energies put the crystal 16 meV per atom above its competing phases of other formulas, which is within the functional's error, so it is taken as level with them, which narrows the chemical potentials' range or fixes them.", "At a charge of −1 the defect can capture an electron from the conduction-band bottom, which frees 3.66 eV. The atoms then move, by 1.1 amu^½ Å in mass-weighted distance, and give 0.64 eV to phonons, so the emission peaks at 3.03 eV. Of that relaxation, 0.37 eV is the correction for the cell's size, mostly for the ions' polarisation beyond it. The motion and its forces are only those within the cell. By the forces that set off that motion, the phonons' mean energy is 80 meV, and so the Huang–Rhys factor is 8.0. That makes the band 0.53 eV wide at half its height in the cold, and 0.56 eV at 300 K. The two states' parabolas cross 3.6 eV up, which is the classical barrier to capture without light. Any error in HSE06's gap passes into these energies. Stiff modes rule the phonons' mean energy, so the Huang–Rhys factor is a lower bound. The electron is taken from its band's edge, though by this method it first traps itself in this crystal, by perhaps 0.29 eV, which would lower the zero-phonon line by as much. In our tests in GaN, this method's emission peaks were 0.15 to 0.9 eV too low.", "At a charge of 0 and −1 at least one starting structure didn't settle, or rearranged the whole cell, and is left out. At a charge of −2 or above, the vacancy's holes can bond the anions around it in many ways. So further starting structures brought those anions together, or moved one towards the empty site. The most promising new structures, if any, were also relaxed in r²SCAN, and count where it finds them clearly lower. A still lower one isn't ruled out.", "By this method a hole also traps itself in the perfect crystal, by 0.87 eV, so no more than the rest of its depth binds it to the defect.", "These numbers aren't settled, and are only for information. Counted from the valence-band top, the runs put the level (−2/−3) at 2.68 eV.", "O₂ is taken as no richer than at 1000 K and 1 bar, and all else is at 0 K. With the Fermi level less than 0.87 eV below the conduction-band bottom its energy is below zero, so it would form until it had pushed the Fermi level back.", "The size correction reaches 4.7 eV, so the energy at a charge of −4 is less sure. The level (+2/+1) lies inside r²SCAN's own valence band, and would leave the gap if it moved with that edge to HSE06's. By this method, the last hole at a charge of +2 is bound hardly more deeply, if at all, than one that traps itself in the perfect crystal, which gains 0.87 eV with its self-interaction avoided. So it may belong or pass to the host, and that charge may not be stable. Each charge's spin was chosen at a k-point that splits degenerate levels, and in PBEsol unless another came close there, so a higher one may be the true one. Only the nearest neighbours are listed, so longer bonds may be left out. HSE06 often makes so wide a gap too narrow, by a few tenths of an eV or, in the widest, by over 2 eV, so levels may lie further from one edge or both than is given, and one just inside the true gap may be missed. The edges' error also passes into the formation energies of charged states, and of those with a shallow or localised carrier."]}, "run_times": {"this_property": ["Our DFT code, r²SCAN single point (13 atoms, 80 k-points): 5 s on 4 vCPUs (Intel Xeon).", "Our DFT code, HSE06 single point with band energies (13 atoms, 48 k-points, bands at 1 k-point): 23 s on 16 vCPUs (Intel Xeon).", "Our DFT code, r²SCAN single point with band energies (13 atoms, 144 k-points, bands at 4 k-points): 9 s on 4 vCPUs (Intel Xeon Platinum 8488C).", "Our DFT code, r²SCAN DFPT Γ-point phonons, permittivity and Born charges with their ground state (13 atoms, 80 k-points, further k-points of its own for the field's response): 13 s on 16 vCPUs (AMD EPYC).", "pydefect, finite-size charge corrections, 63 runs: 1 to 5 s each on 4 vCPUs, summing to 2.2 min.", "Its runs, timed or not, include those on the perfect crystal, and any on an element, but not those behind its hull of competing phases."]}}